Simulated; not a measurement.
{"formula": "U2NpZrN4", "space_group": "P2/m", "property": "Mössbauer parameters", "of": {"nucleus": "237Np"}, "method": {"name": "r²SCAN", "program": "dft", "known_error": "In our tests its isomer shifts missed 6 measured ones by 6 mm/s on average, of a range of 92."}, "notes": ["The parameters are for atoms at rest. They are calculated with harder PAW data than usual. Velocities are for the γ ray of 59.54 keV. The coupling is eQVzz, for the ground level's tabulated quadrupole moment Q of +3886 mb (Stone, IAEA, INDC(NDS)-0833, 2021).", "The isomer shift is against NpAl₂, from the density at the nucleus by a straight line that is fitted to the measured shifts of 6 sites. So few sites, of which only one is in a metal, make the known error itself unsure. The one of Np(VI) was missed by 16 mm/s when it was left out of the fit. We haven't compared this nucleus's calculated couplings with measured ones.", "Spin–orbit coupling is left out, which can move the gradients at and beside U and Np. In our tests it moved some heavy elements' by next to nothing, and Bi's in Bi₂Se₃ by over half.", "The gradients are those of the magnetic state, whose order, uneven filling of the orbitals or slight distortion can give a site a gradient or an asymmetry that the structure's symmetry forbids.", "The remaining notes are on the crystal's structure and ground state.", "A partly filled 5f shell has several states in r²SCAN, and a calculation can end in one that is up to 0.1 eV per atom above the lowest, with another gap and another ranking of the magnetic orders. In our tests, r²SCAN's volumes for metals with moments on uranium, plutonium or americium ran from 6% too small to 15% too large. In our tests against measurement, r²SCAN bound U₂N₃ too strongly, by 0.12 to 0.15 eV per atom, though it had UN's formation energy right.", "The ground state's moments on uranium and neptunium are the spins alone, without the orbital moments that spin–orbit coupling brings. The real moments on uranium and neptunium, and their order, may be quite different, and in many such metals they vanish.", "DFT can miss strong correlation in the 5f bands of uranium and neptunium, so the real states at the Fermi level may be quite different.", "r²SCAN can give a metal moments that are too large, or that the real one lacks, and can choose the wrong order."], "caution": "The crystal's structure or ground state is in some doubt; see the notes after the results.", "values": {"sites": {"Np": {"isomer_shift_mm_per_s": -1, "quadrupole_coupling_mm_per_s": null}}}, "structure": {"cell": {"a": 5.945, "b": 3.391, "c": 5.914, "beta": 109.07}, "sites": [["U", "1a", 0, 0, 0], ["U", "1f", 0, 0.5, 0.5], ["Np", "1e", 0.5, 0.5, 0], ["Zr", "1g", 0.5, 0, 0.5], ["N", "2m", 0.2538, 0, 0.7317], ["N", "2n", 0.2618, 0.5, 0.2688]], "relaxed_in": "r²SCAN", "starting_structure": "a calculated one from the Alexandria database"}, "ground_state": {"method": "r²SCAN", "program": "dft", "energy_above_hull_meV_per_atom": 8, "magnetic_order": "antiferromagnetic"}, "notes_on_the_results": {"notes": ["At Np the calculation gives a quadrupole coupling eQVzz of −32.53 mm/s, from Vzz = −16.6 at 47° to its shortest bond (to N) and η = 0.32, with Vzz in 10²¹ V/m².", "No quadrupole coupling is given as a value, since the f shell may be partly filled, and this calculation can't be relied on for which of its orbitals are filled.", "No hyperfine field is given, since at Np it usually comes mostly from the 5f electrons' orbital moment, which needs spin–orbit coupling.", "The remaining notes are on the crystal's structure and ground state.", "In its magnetic order, a distortion shifts atoms by up to 0.02 Å, which is averaged out in the structure that is given.", "Spin–orbit coupling takes the ground state's density of states at the Fermi level from 0.57 to 0.69 per eV per atom."]}, "run_times": {"this_property": ["r²SCAN single point with electric field gradients, 2 runs (16 atoms, spin-polarised, 800 eV cutoff): 17 min (420 k-points) and 55 min (880 k-points) on 16 vCPUs (Intel Xeon)."]}}